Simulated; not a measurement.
{"formula": "MgV4Ir5", "space_group": "P4/mmm", "property": "orbital make-up of the electronic states", "method": {"name": "r²SCAN, with Löwdin's projections of the states", "program": "our DFT code", "known_error": "In our tests on 61 crystals, our DFT code and VASP agreed within 0.05 eV on a centre and 1 point on a share nine times in ten, but another choice of orbitals often changes a share by 10 to 60% of itself, and typically moves a centre by 0.1 eV, or by 0.3 for an early metal's d and 0.7 for a metal's p."}, "notes": ["Our DFT code projects the states on free atoms' orbitals, made orthogonal by Löwdin's method, and our own script averages over energy, so counts and shares are approximate.", "A shell's centre is the mean energy of the middle 80% of its filled states, over all its element's atoms, and its marks are the means around their 10% and 90% points. Its count includes its share of the bonds, so a formally empty shell has one too.", "Energies are from the Fermi level, and states are counted down to −12 eV, or −17 for V 3d. A shell may have gaps between its marks, so its centre is a mean and needn't be a level. Weight in a distant band can pull a mark far out, and the centre too.", "Densities of states are of both spins, and are converged to about 5%, except beside narrow peaks and in dips. Those at the Fermi level are averaged over about 0.1 eV, so beside a steep edge they take in its tail.", "The rest of the states lies in shells that aren't named, such as most elements' outer s, or in no orbital, as between the atoms. Most metals' empty p shells aren't projected on, so their neighbours' counts and shares take in part of that weight.", "These states are calculated without spin–orbit coupling, which would split Ir 5d.", "The remaining notes are on the crystal's structure and ground state.", "r²SCAN can give a metal moments that are too large, or that the real one lacks, and can choose the wrong order."], "caution": "The crystal's structure or ground state is in some doubt; see the notes after the results.", "values": {"filled_shells": {"V 3d": {"electrons_per_atom": 3.8, "centre_eV": -2.45, "lower_mark_eV": -5.3, "upper_mark_eV": -0.4}, "Ir 5d": {"electrons_per_atom": 8.0, "centre_eV": -3.45, "lower_mark_eV": -5.5, "upper_mark_eV": -1.3}}, "states_at_the_fermi_level_per_eV_per_atom": 0.68, "mean_states_per_eV_per_atom_in_ranges_from_the_fermi_level": {"−1.5 to 0 eV": 0.83, "−0.3 to 0 eV": 0.74, "0 to 0.3 eV": 0.68, "0 to 1.5 eV": 0.99}, "shares_at_the_fermi_level_percent": {"V 3d": 63, "Ir 5d": 27, "the rest": 10}, "states_at_the_fermi_level_per_eV_per_atom_of_its_element": {"V 3d": 1.06, "Ir 5d": 0.37}}, "structure": {"cell": {"a": 2.806, "c": 17.842}, "sites": [["Mg", "1a", 0, 0, 0], ["V", "2g", 0, 0, 0.1997], ["V", "2g", 0, 0, 0.4003], ["Ir", "1d", 0.5, 0.5, 0.5], ["Ir", "2h", 0.5, 0.5, 0.1091], ["Ir", "2h", 0.5, 0.5, 0.3024]], "relaxed_in": "r²SCAN", "starting_structure": "a calculated one from the Alexandria database"}, "ground_state": {"method": "r²SCAN", "program": "our DFT code", "energy_above_hull_meV_per_atom": 40, "magnetic_order": "ferrimagnetic", "kind_of_order_is_decided_in_this_method": false}, "notes_on_the_results": {"notes": ["Within 1.5 eV of the Fermi level the density of states, per eV and atom and averaged over about 0.1 eV, is highest (1.42) at the upper end of that range. Within 1.5 eV of the Fermi level it is lowest (0.66) at +0.10 eV.", "The remaining notes are on the crystal's structure and ground state.", "The magnetic order is undecided, since the lowest states are too close to rank with confidence."]}, "run_times": {"this_property": ["Our DFT code, r²SCAN single point with density of states, 2 runs (10 atoms, 2,116-point k-mesh for the density of states, spin-polarised): 92 s (507 k-points) and 2.0 min (1,083 k-points) on 16 vCPUs (AMD EPYC)."]}}